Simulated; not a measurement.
{"formula": "InTaO4", "space_group": "P2/c", "property": "electric field gradients and quadrupole couplings", "method": {"name": "r²SCAN", "program": "dft", "known_error": "In our tests on 74 crystals, 83 quadrupole couplings of various elements lay typically 10% from the measured ones, and within 25% four times in five, though small ones can be far off."}, "notes": ["The gradients are for atoms at rest. Vzz is the tensor's principal value of largest size. A coupling is the size of eQVzz/h, for the isotope's tabulated quadrupole moment Q (Stone, IAEA, INDC(NDS)-0833, 2021). A site's number counts its element's sites in the structure's order.", "Spin–orbit coupling is left out, which can move the gradients at and beside In and Ta. In our tests it moved some heavy elements' by next to nothing, and Bi's in Bi₂Se₃ by over half.", "The remaining notes are on the crystal's structure and ground state.", "In a wide-gap oxide of Ti, V, Nb, Ta, Mo or W, the gap in r²SCAN is typically 0 to 15% below the measured edge of absorption, by our tests."], "caution": "Some of these results are doubtful; see the notes after them.", "values": {"sites": {"In": {"Vzz_1e21_V_per_m2": 3.66, "asymmetry": 0.44, "Vzz_axis": "along b", "isotope": "115In", "quadrupole_coupling_size_MHz": 68.3, "highest_NQR_line_MHz": 11.2}, "Ta": {"Vzz_1e21_V_per_m2": 11.1, "asymmetry": 0.68, "isotope": "181Ta", "quadrupole_coupling_size_MHz": 851, "highest_NQR_line_MHz": 173}, "O1": {"Vzz_1e21_V_per_m2": -3.91, "asymmetry": 0.44, "isotope": "17O", "quadrupole_coupling_size_MHz": 2.42, "highest_NQR_line_MHz": 0.701}, "O2": {"Vzz_1e21_V_per_m2": 4.59, "asymmetry": 0.81, "isotope": "17O", "quadrupole_coupling_size_MHz": 2.84, "highest_NQR_line_MHz": 0.774}}}, "structure": {"cell": {"a": 4.843, "b": 5.799, "c": 5.168, "beta": 91.31}, "sites": [["In", "2e", 0, 0.1772, 0.25], ["Ta", "2f", 0.5, 0.6733, 0.25], ["O", "4g", 0.2404, 0.1202, 0.5994], ["O", "4g", 0.2856, 0.3969, 0.0633]], "relaxed_in": "r²SCAN", "starting_structure": "a measured one from the Crystallography Open Database"}, "ground_state": {"method": "r²SCAN", "program": "dft", "energy_above_hull_meV_per_atom": 0, "magnetic_order": "none"}, "notes_on_the_results": {"notes": ["By Löwdin's projections, In's p orbital along the axis of Vzz holds 0.38 electrons, and the two across it 0.39 each on average. These counts move charge from anions to cations, so they compare only between sites with like neighbours, and to about 0.03 electron. So small an imbalance says little about the gradient.", "Where the asymmetry is near 1, Vzz's sign and axis say little."]}, "run_times": {"this_property": ["r²SCAN single point with electric field gradients (12 atoms, 256 k-points): 8 s on 4 vCPUs (AMD EPYC).", "r²SCAN single point (12 atoms, 256 k-points): 11 s on 4 vCPUs (AMD EPYC).", "Together these used 76 vCPU-seconds."]}}